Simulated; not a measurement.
{"formula": "Ba2ZnWO6", "space_group": "Fm-3m", "property": "the electronic and static permittivities, Born charges and optical vibrations at Γ", "method": {"name": "the dielectric response, starting from the crystal as relaxed in r²SCAN", "program": "our DFT code", "run_in": "r²SCAN", "as_run": ["Our DFT code calculated the response to a field and the vibrations at Γ by perturbation theory in r²SCAN, for the relaxed crystal."], "by_quantity": ["birefringence: r²SCAN, of the electrons alone, at long wavelengths; in size", "refractive index: r²SCAN, of the electrons alone, at long wavelengths"], "in_general": "Perturbation theory gives the electronic permittivity and, except in most magnets, the Born charges. Where it can't take the ground state's functional, another stands in. Harmonic vibrations give the ions' part. Against measurements, r²SCAN's electronic permittivity was typically 5% off (HSE06's 2%), at worst 31% high or 66% low, and the top frequency 3%. Across 120 crystals, r²SCAN's static permittivity was typically 4% off below 20, and 21% above. Our DFT code gives the electrons' response and force constants. A repeat uses VASP. Our own scripts take slopes where runs give only forces or Berry phases, impose symmetry and sum rules, find the modes, and apply Gonze and Lee's formulas."}, "notes": ["Our DFT code calculated the response to a field and the vibrations at Γ by perturbation theory in r²SCAN, for the relaxed crystal."], "values": {"electronic_permittivity": 4.57, "static_permittivity": 32.0, "refractive_index": 2.137, "birefringence": 0, "lowest_optical_vibration_at_Γ_in_cm⁻¹": 120, "highest_vibration_at_Γ_without_the_longitudinal_shift_in_cm⁻¹": 813, "highest_vibration_at_Γ_with_the_longitudinal_shift_in_cm⁻¹": 813}, "structure": {"cell": {"a": 8.126}, "sites": [["Ba", "8c", 0.25, 0.25, 0.25], ["Zn", "4a", 0, 0, 0], ["W", "4b", 0.5, 0.5, 0.5], ["O", "24e", 0.2627, 0, 0]], "relaxed_in": "r²SCAN", "starting_structure": "a calculated one from the Materials Project"}, "notes_on_the_results": {"notes": ["Electronic permittivity ε∞, with the ions held: 4.57. Well below the gap and above the vibrations, the mean gives a refractive index of 2.137.", "Born charges in e, as means over directions: Ba +2.80, Zn +3.20, W +7.06, O −2.65 (principal values −4.14, −1.90 and −1.90).", "Static permittivity, with the ions free and the cell held: 32.0. Of the 27.5 that the ions add to the mean, 16.6 comes from the vibration at 149 cm⁻¹ (kinetic energy 75% Zn and 22% O), 5.42 from that at 299 cm⁻¹ (53% O and 41% W) and 4.27 from that at 132 cm⁻¹ (56% Ba, 23% W and 13% O). The polar vibrations' mean frequency, weighted by what each adds and taken over inverse squares, is 161 cm⁻¹.", "Optical vibrations at Γ, without the longitudinal shift, in cm⁻¹: 120 (×3), 131 (×3), 132* (×3), 149* (×3), 258 (×3), 299* (×3), 431 (×3), 532 (×2), 572* (×3), 813. Those marked * are infrared-active. The lowest one's kinetic energy is 100% Ba, and the highest one's 100% O. With the field that a long polar wave brings, the polar vibrations reach 699 cm⁻¹ at most, so the highest frequency is still the 813 of one that isn't polar."]}, "run_times": {"this_calculation": ["Our DFT code, r²SCAN DFPT Γ-point phonons, permittivity and Born charges with their ground state (10 atoms, 4×4×4 k-mesh, 4×4×4 k-mesh for the field's response in a reduced basis, 8×8×8 k-mesh for the sum of the electric susceptibility): 5.2 min on 4 vCPUs (Intel Xeon)."]}}